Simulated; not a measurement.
{"series": "Loss of a proton from Co(III) with 1 × oxalate, at a net charge of q", "what_changes": "the net charge q, by protons", "about": "These values are gathered from the members' own records, and the series may have further members that aren't given here. A pair of members is compared in the methods that have both. The methods disagree on it if two put it in opposite orders, each by more than any stated margin, and it's otherwise too close to tell if one is within that margin. Signs are counted likewise. A percentage is null where the mean size is within the margin. Agreement between methods doesn't show that they're right.", "quantities": [{"quantity": "pKa, with 12 outer waters", "methods_and_checks": ["Single points in def2-TZVPD and SMD water, with any CCSD(T) in a local approximation (DLPNO) and near its basis limit, on B3LYP-D4's structures and vibrations of the lowest forms that a learned potential proposed, at 25 °C. Any CCSD(T) has ωB97M-V's outer waters. All methods share their arrangements, which scatter by about 6 kJ/mol a solute, so small differences between members may be chance. Against 183 pKa values of complexes and oxoacids that were measured, or follow from measured constants, ωB97M-V's values with 12 outer waters were 1.6 powers of ten off on average (26% of their mean size), with a mean error of −0.3. The other methods' average misses were: PBE0-D3(BJ) 2.2, r²SCAN-D4 2.6, CCSD(T) 2.1 (on 81). Between like-charged cases that differ only in the ion or the ligand, the 1548 changes were off by 55% of their measured mean size, and 90% of the 1221 of a power of ten or more had the right sign. Within one oxidation state, the 563 changes were off by 80% of their measured mean size, and 85% of the 362 of a power of ten or more had the right sign. The check of ωB97M-V, whose marks were 2 powers of ten, 50% and 85%, was missed. "], "members": [{"member": "q = +2", "note": "[Co(C₂HO₄)(H₂O)₅]²⁺ ⇌ [Co(C₂O₄)(H₂O)₄]⁺ + H₂O + H⁺. Its record lists a doubt.", "ωB97M-V": -6.1, "PBE0-D3(BJ)": -6.4, "r²SCAN-D4": -7.3, "CCSD(T)": -9.8}, {"member": "q = +1", "note": "[Co(C₂O₄)(H₂O)₄]⁺ ⇌ [Co(C₂O₄)(OH)(H₂O)₃] + H⁺. Its record lists a doubt.", "ωB97M-V": 5.3, "PBE0-D3(BJ)": 4.4, "r²SCAN-D4": 4.1, "CCSD(T)": 7.0}], "agreement": {"margin": 0.5, "all methods": {"on_each_member's_sign": {"agree": 2, "disagree": 0}, "on_each_pair's_order": {"agree": 1, "disagree": 0}}, "PBE0-D3(BJ) against ωB97M-V": {"on_each_member's_sign": {"agree": 2, "disagree": 0}, "on_each_pair's_order": {"agree": 1, "disagree": 0}, "mean_difference": -0.6, "mean_absolute_difference_as_percent_of_the_mean_size": 10.5, "mean_absolute_difference_in_changes_between_members_as_percent_of_their_mean_size": 5.3}, "r²SCAN-D4 against ωB97M-V": {"on_each_member's_sign": {"agree": 2, "disagree": 0}, "on_each_pair's_order": {"agree": 1, "disagree": 0}, "mean_difference": -1.2, "mean_absolute_difference_as_percent_of_the_mean_size": 21.1, "mean_absolute_difference_in_changes_between_members_as_percent_of_their_mean_size": 0.0}, "CCSD(T) against ωB97M-V": {"on_each_member's_sign": {"agree": 2, "disagree": 0}, "on_each_pair's_order": {"agree": 1, "disagree": 0}, "mean_difference": -1.0, "mean_absolute_difference_as_percent_of_the_mean_size": 47.4, "mean_absolute_difference_in_changes_between_members_as_percent_of_their_mean_size": 47.4}}}, {"quantity": "pKa, with no outer waters", "methods_and_checks": ["Single points in def2-TZVPD and SMD water, with any CCSD(T) in a local approximation (DLPNO) and near its basis limit, on B3LYP-D4's structures and vibrations of the lowest forms that a learned potential proposed, at 25 °C. Each species' form was chosen by ωB97M-V, allowing for outer waters, and so needn't be its lowest without them, or in another method. Against 184 pKa values of complexes and oxoacids that were measured, or follow from measured constants, ωB97M-V's values with no outer waters were 3.7 powers of ten off on average (61% of their mean size), with a mean error of −1.6. The other methods' average misses were: PBE0-D3(BJ) 3.7, r²SCAN-D4 3.6, LC-ωPBE-D3(BJ) 3.8, CCSD(T) 4.3 (on 98). Between like-charged cases that differ only in the ion or the ligand, the 1583 changes were off by 91% of their measured mean size, and 87% of the 1256 of a power of ten or more had the right sign. Within one oxidation state, the 564 changes were off by 118% of their measured mean size, and 85% of the 363 of a power of ten or more had the right sign. The check of ωB97M-V, whose marks were 2 powers of ten, 50% and 85%, was missed. "], "members": [{"member": "q = +2", "note": "[Co(C₂HO₄)(H₂O)₅]²⁺ ⇌ [Co(C₂O₄)(H₂O)₄]⁺ + H₂O + H⁺. Its record lists a doubt.", "ωB97M-V": -13.4, "PBE0-D3(BJ)": -10.9, "r²SCAN-D4": -12.0, "LC-ωPBE-D3(BJ)": -11.6, "CCSD(T)": -15.5}, {"member": "q = +1", "note": "[Co(C₂O₄)(H₂O)₄]⁺ ⇌ [Co(C₂O₄)(OH)(H₂O)₃] + H⁺. Its record lists a doubt.", "ωB97M-V": -1.8, "PBE0-D3(BJ)": 0.8, "r²SCAN-D4": -0.5, "LC-ωPBE-D3(BJ)": 0.8, "CCSD(T)": 1.6}], "agreement": {"margin": 0.5, "all methods": {"on_each_member's_sign": {"agree": 1, "disagree": 1}, "on_each_pair's_order": {"agree": 1, "disagree": 0}}, "PBE0-D3(BJ) against ωB97M-V": {"on_each_member's_sign": {"agree": 1, "disagree": 1}, "on_each_pair's_order": {"agree": 1, "disagree": 0}, "mean_difference": 2.55, "mean_absolute_difference_as_percent_of_the_mean_size": 33.6, "mean_absolute_difference_in_changes_between_members_as_percent_of_their_mean_size": 0.9}, "r²SCAN-D4 against ωB97M-V": {"on_each_member's_sign": {"agree": 1, "disagree": 0, "too_close_to_tell": 1}, "on_each_pair's_order": {"agree": 1, "disagree": 0}, "mean_difference": 1.35, "mean_absolute_difference_as_percent_of_the_mean_size": 17.8, "mean_absolute_difference_in_changes_between_members_as_percent_of_their_mean_size": 0.9}, "LC-ωPBE-D3(BJ) against ωB97M-V": {"on_each_member's_sign": {"agree": 1, "disagree": 1}, "on_each_pair's_order": {"agree": 1, "disagree": 0}, "mean_difference": 2.2, "mean_absolute_difference_as_percent_of_the_mean_size": 28.9, "mean_absolute_difference_in_changes_between_members_as_percent_of_their_mean_size": 6.9}, "CCSD(T) against ωB97M-V": {"on_each_member's_sign": {"agree": 1, "disagree": 1}, "on_each_pair's_order": {"agree": 1, "disagree": 0}, "mean_difference": 0.65, "mean_absolute_difference_as_percent_of_the_mean_size": 36.2, "mean_absolute_difference_in_changes_between_members_as_percent_of_their_mean_size": 47.4}}}]}